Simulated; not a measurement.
{"formula": "Ag7AsS6", "space_group": "P2_13", "property": "relaxed structure and ground state", "method": {"name": "BLYP", "program": "dft", "in_general": "The crystal is relaxed with density functional theory in a plane-wave PAW code, using BLYP, a GGA functional, with spin. DFT starts from a learned potential's guess (PET-MAD or PET-OMat) where that lies near the starting structure, and from the starting structure too where the guess goes far. A few collinear magnetic orders are tried wherever a moment survives, and the relaxation keeps the starting symmetry unless such an order lowers it. All this is at 0 K, for perfectly ordered crystals, without zero-point energy, spin–orbit coupling, a Hubbard U or long-range dispersion forces."}, "structure": {"cell": {"a": 11.79}, "sites": [["Ag", "4a", 0.3976, 0.3976, 0.3976], ["Ag", "12b", 0.0474, 0.2858, -0.0103], ["Ag", "12b", 0.0297, 0.7951, 0.7655], ["As", "4a", 0.7187, 0.7187, 0.7187], ["S", "4a", 0.2729, 0.2729, 0.2729], ["S", "4a", 0.5149, 0.5149, 0.5149], ["S", "4a", 0.8352, 0.8352, 0.8352], ["S", "12b", 0.1647, 0.134, 0.9041]], "relaxed_in": "BLYP", "starting_structure": "a measured one from the Crystallography Open Database", "before_relaxation": {"space_group": "P2_13", "cell": {"a": 10.475}, "sites": [["Ag", "4a", 0.354, 0.354, 0.354], ["Ag", "12b", 0.009, 0.2733, 0.0185], ["Ag", "12b", 0.0746, 0.9034, 0.7349], ["As", "4a", 0.7527, 0.7527, 0.7527], ["S", "4a", 0.2202, 0.2202, 0.2202], ["S", "4a", 0.4868, 0.4868, 0.4868], ["S", "4a", 0.8736, 0.8736, 0.8736], ["S", "12b", 0.1234, 0.1279, 0.8575]]}}, "values": {"volume_Å3_per_atom": 29.26, "density_g_per_cm3": 4.14, "formation_energy_eV_per_atom": -0.109, "band_gap_eV": 0.8, "least_direct_gap_eV": 0.83, "magnetic_order": "none"}, "measured": ["The calculation began from the structure of COD 9012202 (Pertlik, Journal of Solid State Chemistry, 1994, doi:10.1006/jssc.1994.1282)."], "notes_on_the_results": {"notes": ["Relaxed Ag₇AsS₆: space group P2_13, 56 atoms in the primitive cell, 29.26 Å³ per atom, 4.14 g/cm³", "Neighbours: Ag1 has 2 S at 2.40 and 2.55 Å (180° apart) and 3 Ag at 2.88 Å. Ag2 has 3 S (2 at 2.48 and 1 at 2.79 Å, the nearest two 154° apart) and 1 Ag at 3.15 Å [AgS₃, flat, with angles of 103 and 154°]. Ag3 has 2 S at 2.46 and 2.48 Å (157° apart) and 2 Ag at 2.88 and 3.15 Å [1 more S at 3.59 Å]. As has 4 S (3 at 2.23 and 1 at 2.38 Å) [AsS₄ tetrahedron, angles 106 to 113°]. S1 has 4 Ag (3 at 2.46 and 1 at 2.55 Å). S2 has 4 Ag (1 at 2.40 and 3 at 2.48 Å). S3 has 1 As at 2.38 Å and 3 Ag at 2.48 Å. S4 has 1 As at 2.23 Å and 2 Ag at 2.48 and 2.79 Å.", "DFT ends in this structure from a learned potential's guess, which lay near the starting structure.", "Formation energy: −0.109 eV per atom, from fcc Ag (space group Fm-3m), grey As (space group R-3m) and orthorhombic S₈ (space group Fddd).", "Magnetism: no moments survive from a start with parallel spins.", "Band gap (BLYP): 0.80 eV, indirect, from a point near k = (0.27, 0, 0) to Γ. At their nearest, the two edges' k-points lie 0.14 Å⁻¹ apart. The least direct gap is 0.83 eV, at a point near k = (0.07, 0, 0). Here k is in the reciprocal axes of the conventional cell."]}, "run_times": {"this_calculation": ["The learned potential PET-MAD, first guess at the structure, which DFT may not use (56 atoms): 13 s on 4 vCPUs (AMD EPYC).", "BLYP single point, 2 runs (56 atoms): 27 s (32 k-points) and 37 s (3×3×3 k-mesh, spin-polarised) on 16 vCPUs (AMD EPYC).", "BLYP relaxation, 2 runs (56 atoms, 3×3×3 k-mesh): 75 s (2 steps) and 3.9 min (15 steps) on 16 vCPUs (Intel Xeon).", "BLYP single point with band energies, 2 runs (56 atoms, 3×3×3 k-mesh): 65 s (bands at 15 k-points) and 88 s (bands at 32 k-points) on 16 vCPUs (AMD EPYC).", "Together these used 2.3 vCPU-hours."]}}